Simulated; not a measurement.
{"formula": "Sr4Ag3Al", "space_group": "Pmm2", "property": "plasma frequency and Fermi velocity", "method": {"name": "r²SCAN", "program": "The DFT code and BoltzTraP2 26.3.1", "known_error": "In our tests on 28 metals, its plasma frequencies missed the measured ones by 13% in the median and were mostly too high, most of all in the magnets Fe and FeSn, at 1.7 and 2.6 times the measured."}, "notes": ["BoltzTraP2 interpolated the bands from 950 irreducible k-points. The sums over the Fermi surface are at 300 K, without spin–orbit coupling. The plasma frequency is Drude's, unscreened. All electrons are taken to have one mean free path λ, which isn't calculated. Correlations that make electrons heavier are left out."], "values": {"plasma_frequency_eV": 3.14, "rms_fermi_velocity_1e5_m_per_s": 3.89, "resistivity_times_mean_free_path_1e-16_ohm_m2": 21.9, "lowest_plasma_frequency_eV": 2.38, "highest_plasma_frequency_eV": 3.72, "resistivity_times_mean_free_path_along_best_axis_1e-16_ohm_m2": 16.5, "resistivity_times_mean_free_path_along_worst_axis_1e-16_ohm_m2": 35.7}, "structure": {"cell": {"a": 4.53, "b": 4.75, "c": 11.984}, "sites": [["Sr", "1a", 0, 0, 0], ["Sr", "1b", 0, 0.5, 0.2882], ["Sr", "1c", 0.5, 0, 0.5034], ["Sr", "1d", 0.5, 0.5, 0.7833], ["Ag", "1a", 0, 0, 0.7087], ["Ag", "1b", 0, 0.5, 0.576], ["Ag", "1c", 0.5, 0, 0.1973], ["Al", "1d", 0.5, 0.5, 0.0838]], "relaxed_in": "r²SCAN", "starting_structure": "a calculated one from the Alexandria database"}, "ground_state": {"method": "r²SCAN", "program": "dft", "energy_above_hull_meV_per_atom": 36, "magnetic_order": "none"}, "notes_on_the_results": {"notes": ["The plasma frequency is 3.72 eV along b, 3.18 along a and 2.38 along c, with a root mean square of 3.14. On their own k-mesh, these sums have 0.80 states per eV and atom at the Fermi level.", "The resistivity times λ is 16.5 × 10⁻¹⁶ Ω m² along b, 20.7 along a and 35.7 along c, with a harmonic mean of 21.9."]}, "run_times": {"this_property": ["r²SCAN single point with band energies (8 atoms, 160 k-points, bands at 64 k-points): 20 s on 4 vCPUs (AMD EPYC).", "r²SCAN single point with band energies, 7 runs (8 atoms, 160 k-points): from 12 s (bands at 150 k-points) to 24 s (bands at 320 k-points) on 16 vCPUs (AMD EPYC), summing to 2.1 min.", "BoltzTraP2, band interpolation and Boltzmann transport, 4 runs (8 atoms): from 3 s (8 bands, 64 irreducible k-points) to 6 s (8 bands, 950 irreducible k-points) on 4 vCPUs (Intel Xeon), summing to 16 s.", "Together these used 36 vCPU-minutes."]}}